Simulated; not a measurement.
{"formula": "Cu3(AsF6)F6", "space_group": "Im-3m", "property": "plasma frequency and Fermi velocity", "method": {"name": "r²SCAN", "program": "The DFT code and BoltzTraP2 26.3.1", "known_error": "In our tests on 28 metals, its plasma frequencies missed the measured ones by 13% in the median and were mostly too high, most of all in the magnets Fe and FeSn, at 1.7 and 2.6 times the measured."}, "notes": ["BoltzTraP2 interpolated the bands from 28 irreducible k-points. The sums over the Fermi surface are at 300 K, without spin–orbit coupling. The plasma frequency is Drude's, unscreened. All electrons are taken to have one mean free path λ, which isn't calculated. Correlations that make electrons heavier are left out.", "These are the figures of the magnetic order that is given, and can change much with that order.", "The remaining notes are on the crystal's structure and ground state.", "Without a U, r²SCAN can turn an insulating oxide or halide with moments into a metal.", "r²SCAN can give a metal moments that are too large, or that the real one lacks, and can choose the wrong order."], "structure": {"cell": {"a": 7.601}, "sites": [["Cu", "6b", 0, 0.5, 0.5], ["As", "2a", 0, 0, 0], ["F", "12d", 0.25, 0, 0.5], ["F", "12e", 0.2275, 0, 0]], "relaxed_in": "r²SCAN", "starting_structure": "a calculated one from the Materials Project"}, "values": {"plasma_frequency_eV": 1.1, "rms_fermi_velocity_1e5_m_per_s": 1.26, "resistivity_times_mean_free_path_1e-16_ohm_m2": 51.8}, "ground_state": {"method": "r²SCAN", "program": "dft", "energy_above_hull_meV_per_atom": 53, "magnetic_order": "antiferromagnetic"}, "notes_on_the_results": {"notes": ["On their own k-mesh, these sums have 0.40 states per eV and atom at the Fermi level.", "The remaining notes are on the crystal's structure and ground state.", "The ground state's Fermi level lies about 0.2 eV below a gap of about 0.9 eV, with 2 holes between them for every 32 atoms."]}, "run_times": {"this_property": ["r²SCAN single point with band energies, 4 runs (32 atoms, 500 k-points, spin-polarised): from 23 s (bands at 19 k-points) to 77 s (bands at 160 k-points) on 16 vCPUs (AMD EPYC), summing to 3.2 min.", "BoltzTraP2, band interpolation and Boltzmann transport, 2 runs (32 atoms, 6 bands): 2 s (28 irreducible k-points) and 3 s (19 irreducible k-points) on 4 vCPUs (Intel Xeon).", "Together these used 52 vCPU-minutes."]}}